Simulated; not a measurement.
{"formula": "Ca2Co2Rh3B4", "space_group": "Fmmm", "property": "orbital make-up of the electronic states", "method": {"name": "r²SCAN, with Löwdin's projections of the states", "program": "our DFT code", "known_error": "In our tests on 61 crystals, our DFT code and VASP agreed within 0.05 eV on a centre and 1 point on a share nine times in ten, but another choice of orbitals often changes a share by 10 to 60% of itself, and typically moves a centre by 0.1 eV, or by 0.3 for an early metal's d and 0.7 for a metal's p."}, "notes": ["Our DFT code projects the states on free atoms' orbitals, made orthogonal by Löwdin's method, and our own script averages over energy, so counts and shares are approximate.", "A shell's centre is the mean energy of the middle 80% of its filled states, over all its element's atoms, and its marks are the means around their 10% and 90% points. Its count includes its share of the bonds, so a formally empty shell has one too.", "Energies are from the Fermi level, and states are counted down to −12 eV, or −17 for B 2p. A shell may have gaps between its marks, so its centre is a mean and needn't be a level. Weight in a distant band can pull a mark far out, and the centre too.", "Densities of states are of both spins, and are converged to about 5%, except beside narrow peaks and in dips. Those at the Fermi level are averaged over about 0.1 eV, so beside a steep edge they take in its tail.", "The rest of the states lies in shells that aren't named, such as most elements' outer s, or in no orbital, as between the atoms. Most metals' empty p shells aren't projected on, so their neighbours' counts and shares take in part of that weight.", "The empty d shell of Ca is projected on for the shares, and not for the counts.", "The d shell of Ca is wide enough to take in part of the neighbours' states, so its weight at the Fermi level can be too high.", "The remaining notes are on the crystal's structure and ground state.", "r²SCAN puts the magnetic metals Cr, Fe and Co too low in energy beside many of their compounds, so one that has been made can seem unstable, most of all where that element is among its competing phases."], "structure": {"cell": {"a": 5.273, "b": 9.733, "c": 10.807}, "sites": [["Ca", "8i", 0, 0, 0.3543], ["Co", "8f", 0.25, 0.25, 0.25], ["Rh", "4a", 0, 0, 0], ["Rh", "8e", 0.25, 0.25, 0], ["B", "16m", 0, 0.163, 0.1381]], "relaxed_in": "r²SCAN", "starting_structure": "a calculated one, made by putting other elements into a structure from the Materials Project or the Crystallography Open Database and relaxing it with the learned potential PET-OMat"}, "values": {"filled_shells": {"Co 3d": {"electrons_per_atom": 7.9, "centre_eV": -2.19, "lower_mark_eV": -4.3, "upper_mark_eV": -0.8}, "Rh 4d": {"electrons_per_atom": 8.3, "centre_eV": -2.92, "lower_mark_eV": -5.9, "upper_mark_eV": -0.9}, "B 2p": {"electrons_per_atom": 2.6, "centre_eV": -3.6, "lower_mark_eV": -5.9, "upper_mark_eV": -1.0}}, "states_at_the_fermi_level_per_eV_per_atom": 0.38, "mean_states_per_eV_per_atom_in_ranges_from_the_fermi_level": {"−1.5 to 0 eV": 0.84, "−0.3 to 0 eV": 0.42, "0 to 0.3 eV": 0.25, "0 to 1.5 eV": 0.31}, "shares_at_the_fermi_level_percent": {"B 2p": 28, "Rh 4d": 27, "Co 3d": 27, "Ca 3d": 8, "the rest": 10}, "states_at_the_fermi_level_per_eV_per_atom_of_its_element": {"Ca 3d": 0.16, "Co 3d": 0.57, "Rh 4d": 0.38, "B 2p": 0.3}}, "ground_state": {"method": "r²SCAN", "program": "our DFT code", "energy_above_hull_meV_per_atom": 33, "magnetic_order": "none"}, "notes_on_the_results": {"notes": ["Within 1.5 eV of the Fermi level the density of states, per eV and atom and averaged over about 0.1 eV, is highest (1.71) at the lower end of that range. Within 1.5 eV of the Fermi level it is lowest (0.13) at +0.35 eV."]}, "run_times": {"this_property": ["Our DFT code, r²SCAN single point with density of states, 2 runs (11 atoms, 8×8×8 k-mesh, 16×16×16 k-mesh for the density of states): 32 to 34 s each on 16 vCPUs (AMD EPYC).", "Of these, the runs added for the analysis of the shells (methods run: r²SCAN) used 9.1 vCPU-minutes.", "Of these, the runs added for the analysis of the Fermi level (methods run: r²SCAN) used 8.5 vCPU-minutes.", "A calculation may also rest on runs that weren't added for it."]}}